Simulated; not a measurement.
{"formula": "Ba2Au2SnP", "space_group": "P-6m2", "property": "relaxed structure and formation energy", "method": {"name": "r²SCAN", "program": "dft", "known_error": "On alloys and other crystals with few anions or none in our tests, it missed measured formation enthalpies by 0.05 eV per atom and volumes by 1.5% on average. Its competing phases and elements may have used any of our builds. Put on one zero, their energies agreed within 0.13 meV per atom in nine of ten, but about one magnetic run in fifty ended in another state."}, "notes": ["A learned potential took the relaxation's first steps, and DFT finished it. No distortion of lower symmetry was looked for, except any that an order of spins or orbitals brings, so the crystal may be unstable against one.", "The values with spin–orbit coupling rest on a further run, with no atom moved. All the others leave it out.", "The hull is built from a list of measured and predicted phases of these elements, in the same method. Most of those were relaxed by a learned potential and then loosely by DFT, which in a few left the potential's cell as it was.", "In our tests the cohesive energies of 22 transition metals missed by 0.4 eV per atom on average, and a compound carries its elements' errors in proportion.", "The states at the Fermi level are averaged over about 0.1 eV.", "A label such as Au1 counts that element's sites, in the structure's order.", "The formation energy is relative to bcc Ba, fcc Au, grey Sn and black P (measured enthalpies usually start from red P or else from white P, which lies higher).", "Our list of phases has no other structure of this formula, so none was compared.", "r²SCAN puts grey tin, the reference for Sn, about 0.1 eV per atom too far below white tin, the metal (against the real difference in Mehl et al., arXiv:2010.07168). So a metal's formation energy can be about 0.1 eV too high for each Sn atom, as our fit to measured intermetallics also finds, with a wide scatter. That changes its energy above the hull only where elemental Sn is a competing phase."], "structure": {"cell": {"a": 4.592, "c": 9.555}, "sites": [["Ba", "2g", 0, 0, 0.2311], ["Au", "1c", "1/3", "2/3", 0], ["Au", "1f", "2/3", "1/3", 0.5], ["Sn", "1d", "1/3", "2/3", 0.5], ["P", "1e", "2/3", "1/3", 0]], "relaxed_in": "r²SCAN", "before_relaxation": {"source": "a calculated one from the Open Quantum Materials Database", "space_group": "P-6m2", "cell": {"a": 4.636, "c": 9.623}, "sites": [["Ba", "2g", 0, 0, 0.2309], ["Au", "1c", "1/3", "2/3", 0], ["Au", "1f", "2/3", "1/3", 0.5], ["Sn", "1d", "1/3", "2/3", 0.5], ["P", "1e", "2/3", "1/3", 0]]}}, "values": {"formation_energy_eV_per_atom": -0.882, "energy_above_hull_meV_per_atom": 43, "cohesive_energy_eV_per_atom": 3.81, "band_gap_eV": 0.0, "states_at_fermi_level_per_eV_per_atom": 0.49, "unenhanced_sommerfeld_coefficient_mJ_per_K2_per_mol_of_atoms": 1.16, "density_g_per_cm3": 7.79, "volume_Å3_per_atom": 29.08, "magnetic_order": "none", "formation_energy_with_spin_orbit_eV_per_atom": -0.886, "band_gap_with_spin_orbit_eV": 0.0, "states_at_fermi_level_with_spin_orbit_per_eV_per_atom": 0.5, "dimensions_of_bonding": 3, "is_polar": false, "nearest_neighbours_Å": {"Au–P": 2.65, "Au–Sn": 2.65, "Ba–Au": 3.45}, "neighbours": {"Ba": "6 Au (3 at 3.45 and 3 at 3.69 Å), 3 P at 3.45 Å and 3 Sn at 3.69 Å", "Au1": "3 P at 2.65 Å and 6 Ba at 3.45 Å [AuP₃ trigonal plane]", "Au2": "3 Sn at 2.65 Å and 6 Ba at 3.69 Å", "Sn": "3 Au at 2.65 Å and 6 Ba at 3.69 Å", "P": "3 Au at 2.65 Å and 6 Ba at 3.45 Å"}, "lowest_mixture_of_other_formulas": [{"formula": "BaAuP", "space_group": "P6_3/mmc", "share_of_atoms": 0.5, "formation_energy_eV_per_atom": -1.042, "structure_is_from": "the Materials Project"}, {"formula": "BaAuSn", "space_group": "Imm2", "share_of_atoms": 0.5, "formation_energy_eV_per_atom": -0.807, "structure_is_from": "OQMD"}], "energy_above_that_mixture_meV_per_atom": 43}, "notes_on_the_results": {"notes": ["Through its 3 P, Ba shares a face with 1 Ba, edges with 3 Au, and corners with 12 Ba (Ba–P–Ba 83 to 135°) and 3 Au. Through its 3 P, Au1 shares edges with 6 Ba, and corners with 6 Ba and 6 Au (Au–P–Au 120°). That count leaves out Sn.", "No lower state came from starting with parallel spins. The relaxation ended with a net 0.15 μB in its cell of 6 atoms, which counts as only a trace, so the final run had no spin."]}, "run_times": {"relaxation_and_ground_state": ["The learned potential PET-MAD, first guess at the structure, which DFT may not use (6 atoms): 15 s on 4 vCPUs (AMD EPYC).", "r²SCAN single point, 5 runs (6 atoms): from 8 s (256 k-points, light settings) to 16 s (726 k-points) on 4 vCPUs (AMD EPYC), summing to 63 s.", "r²SCAN relaxation, 3 runs (6 atoms): from 10 s to 15 s (both of those: 256 k-points, spin-polarised, 5 steps) on 16 vCPUs (AMD EPYC), summing to 35 s.", "r²SCAN single point with band energies (6 atoms, 324 k-points, bands at 114 k-points): 26 s on 4 vCPUs (AMD EPYC).", "r²SCAN single point with density of states (6 atoms, 147 k-points, 1,176-point k-mesh for the density of states): 23 s on 4 vCPUs (AMD EPYC).", "r²SCAN+SOC single point with density of states (6 atoms, 147 k-points, 1,176-point k-mesh for the density of states): 17 s on 16 vCPUs (AMD EPYC).", "Together these used 22 vCPU-minutes."]}}